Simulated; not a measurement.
{"formula": "Am3TaO6", "space_group": "P2_1/c", "property": "refractive index and optical absorption", "method": {"name": "r²SCAN by independent particles, moved to HSE06's gap, without excitons, local fields, phonons or spin–orbit coupling", "program": "dft", "known_error": "In our test on PbTe, whose gap spin–orbit coupling nearly closes, this method falsely made it a solar cell of 28% efficiency."}, "notes": ["Spin–orbit coupling, which is left out, splits a partly filled f shell, and may change the gap and this spectrum markedly.", "The onsets share the error of HSE06's gap. We have no test on such magnets, and in our tests on four magnetic dioxides of actinides HSE06 missed the measured gap by 0.3 eV on average.", "Coordinates of k are in the reciprocal axes of the conventional cell.", "The remaining notes are on the crystal's structure and ground state.", "Nearly all the compounds of Am from which the hull is built are copies of like elements' compounds, so a missing competing phase is likelier than usual.", "A partly filled 5f shell has several states in r²SCAN, and a calculation can end in one that is up to 0.1 eV per atom above the lowest, with another gap and another ranking of the magnetic orders. In our tests against measurement, r²SCAN bound trivalent americium too weakly, by about 0.8 eV for each Am atom, and tetravalent by 0.4. So it can make americium divalent where it really isn't.", "The ground state's moments on americium are the spins alone, without the orbital moments that spin–orbit coupling brings. In trivalent americium, the usual kind, the orbital moment cancels the spin, so americium may really have no moment.", "r²SCAN puts the filled 5f levels of americium too high and the empty ones too low, so the real gap may be much wider than r²SCAN's, as it was by 1.5 to 2 eV in our tests of three dioxides.", "With spin–orbit coupling a gap in r²SCAN is usually too narrow, so it needn't be nearer the real one than the gap without.", "r²SCAN can choose the wrong magnetic order, or give one to a crystal that really has none."], "caution": "Some of these results are doubtful; see the notes after them.", "structure": {"cell": {"a": 5.822, "b": 6.005, "c": 10.139, "beta": 124.65}, "sites": [["Am", "2a", 0, 0, 0], ["Am", "4e", 0.2682, 0.0555, 0.7479], ["Ta", "2d", 0.5, 0, 0.5], ["O", "4e", 0.1575, 0.043, 0.2762], ["O", "4e", 0.2853, 0.6823, 0.0598], ["O", "4e", 0.3971, 0.2241, 0.0684]], "relaxed_in": "r²SCAN", "starting_structure": "a guess, made by putting other elements into another crystal's structure, with its cell estimated from like compounds, by learned potentials and a fit to DFT's volumes"}, "values": {"refractive_index_at_long_wavelengths": 3.3, "electronic_permittivity": 10.9, "refractive_index_at_589_nm": 2.73, "refractive_index_at_589_nm_by_polarisation": {"along b": 2.44, "perpendicular to the ab plane": 2.57, "along a": 3.12}, "birefringence_at_long_wavelengths": 0.698, "birefringence_at_589_nm": 0.682, "abbe_number": null, "onset_of_direct_absorption_at_1_per_μm_eV": 0.96, "onset_above_band_gap_eV": 0.05, "onset_of_direct_absorption_at_10_per_μm_eV": 0.98, "direct_absorption_at_589_nm_per_μm": 7.5, "efficiency_of_an_ideal_solar_cell_0.5_μm_thick_by_direct_absorption_percent": 28.7}, "ground_state": {"method": "r²SCAN", "program": "dft", "energy_above_hull_meV_per_atom": 0, "magnetic_order": "ferromagnetic", "kind_of_order_is_decided_in_this_method": false}, "notes_on_the_results": {"notes": ["Spin–orbit coupling takes much of r²SCAN's gap, so this spectrum, which lacks it, may be far from the real one.", "Every transition is moved up by 0.74 eV, which makes the least direct gap 0.96 eV, as in HSE06. The band gap in HSE06 is 0.91 eV, and without phonons nothing is absorbed between the two.", "The transition across r²SCAN's least direct gap, at a point near k = (0.17, 0.38, 0.14), is weak: its Kane energy 2|p|²/m is 0.03 eV, as a mean over polarisations. Several states lie at each end, and the Kane energy is summed over those at one end. No transition at that point up to 3.0 eV higher has a mean Kane energy of 1 eV. But absorption is strong just above that gap, so the transition across the least direct gap doesn't describe the edge.", "Up to 8 eV, the mean ε₂, smoothed by 0.1 eV, has peaks of 20 at 1.1 eV, 5.0 at 2.7 eV and 6.1 at 6.9 eV.", "Light of 589 nm lies above the direct gap, so the index there is the real part of a complex one, which we haven't tested and which can change fast with the wavelength. The mean index rises by 0.3573 from 656 to 486 nm, for an Abbe number of 4.8, which doesn't count, since the crystal absorbs at or near those wavelengths.", "Sunlight (AM1.5G) offers 52.1 mA/cm² above the band gap of 0.91 eV, of which a film 500 nm thick on a mirror, with no reflection at its front, absorbs 50.1 by direct transitions. With only the radiative loss of a perfect absorber with that gap, a film's efficiency would be 28.7%. That is as uncertain as the absorption near the edge.", "The shift exceeds the gap that it corrects, so the strength of the absorption near the edge is uncertain. Where that absorption is strong, the index is uncertain too, even at long wavelengths. In a magnet one shift for all transitions is crude, and those within an ion's own shell, which colour many such crystals, are missing. With Am, spin–orbit coupling could lower the edge by anything from almost nothing to about 1.2 eV, and no value from this spectrum is corrected for that. If p, d or f levels of Am form a band edge, spin–orbit coupling mixes them, which can brighten a weak or forbidden transition, though not one that parity forbids. r²SCAN misplaces the f levels of Am, so the transitions from or to them are unreliable.", "The remaining notes are on the crystal's structure and ground state.", "The magnetic order is undecided, since the lowest states are too close to rank with confidence.", "The gap depends on the order: in r²SCAN and on the same k-points, another state, with opposed spins and no net moment, has a gap that is 0.09 eV wider."]}, "run_times": {"this_property": ["HSE06 single point with band energies, 4 runs (20 atoms, 24 k-points, spin-polarised): from 11 min (bands at 8 k-points) to 21 min (bands at 17 k-points) on 16 vCPUs (Intel Xeon), summing to 62 min.", "PBEsol+U single point, 2 runs (20 atoms, 8 k-points, spin-polarised): 26 s to 2.9 min each on 4 vCPUs (Intel Xeon).", "PBEsol+U search for the lowest filling of the orbitals (20 atoms, 8 k-points, spin-polarised, light settings): 4.7 min on 4 vCPUs (Intel Xeon).", "r²SCAN single point with independent-particle optics, 2 runs (20 atoms, 144 k-points, spin-polarised): 2.3 min (1 k-point for the optics, 106 empty bands) and 38 min (144 empty bands, k·p interpolation between the k-points) on 16 vCPUs (Intel Xeon).", "Together these used 28 vCPU-hours."]}}